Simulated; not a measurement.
{"material": "amorphous SiO₂/largely crystalline HfO₂ with an oxide layer of 50% B and 50% Pa, at 3.6×10¹⁴ cations/cm²", "family": "thinner and thicker dipole layers between amorphous silica and largely crystalline hafnia", "design": {"dopant": "Pa", "codopant": "B", "share": 50, "cations": 4}, "added_cations_1e14_per_cm2": {"B": 1.81, "Pa": 1.81}, "method": "Learned potentials made this structure. NEP89 quenched the two films, and PET-MAD relaxed them, and then, with every mass set to 25 u, melted the middle of the stack at 5000 K, held it at 3200 K for 4.5 ps, cooled it to 1400 K in 9 ps and then to 100 K, and relaxed it. r²SCAN at 500 eV (PAW, Γ point, dipole correction) then relaxed it for up to 12 steps, towards 0.12 eV/Å. Atoms tagged 0 stayed where the potentials put them, and those tagged 2 moved as one body. The undoped stacks' and crystalline oxides' values were calculated beforehand in the DFT code, with the same PAW files. A threshold shift is the vacuum step of a blank, which is the same stack with a layer of HfO₂, less this stack's. The blank's layer has as many cations as this one. What HSE06 adds to the blank is taken from a blank with eight. No cell was tested for whether bonds still join the silica to the hafnia.", "check_against_measurements": "At this dose the method failed its check. With La, Al and Y, mean shifts from the blank were 0.165 V off, where predicting no shift gives 0.166, though the three came out in the measured order. From the stack with no layer, which wasn't the check's zero, they were 0.05 V off. The measured values were interpolated or scaled from other doses, and the other elements and quantities are unchecked at this one. No measured shift was compared for B. No measured shift was compared for Pa.", "limits": "There is no silicon channel, gate metal or fixed charge, and the layer was put at the interface by hand. The potentials have no explicit long-range electrostatics. PET-MAD's energies favour large dipoles more than r²SCAN's do, so it probably exaggerates differences between layers. The slab's free faces can set its gap. The melt's height is fixed by an assumed volume for each oxide, which the added thickness mostly repeats.", "note": "This is one small glass. Its step scatters from glass to glass by 0.6 to 1.2 V, depending on the layer, so only the mean of many is a prediction. A state's shares are as the DFT code divides it among the atoms, and another division would give other shares.", "zero_of_the_shifts": "The blank only adds HfO₂ to HfO₂, which should shift nothing, yet its vacuum step lies 0.21 ± 0.05 V from that of the stack with no layer, for an unknown cause. So the zero of these shifts is unsure by about that much, and those from the blank were mostly more negative than the measured ones.", "threshold_shift_of_all_cells_V": {"mean": -0.231, "standard_error": 0.065, "cells": 126, "mean_from_the_stack_with_no_layer": -0.014}, "r2SCAN": {"vacuum_step_hafnia_less_silica_eV": -2.065, "slab_gap_eV": 3.094, "highest_filled_state_shares": {"Si": 0.01, "O": 0.94, "Hf": 0.02, "Pa": 0.02, "B": 0.01}, "lowest_empty_state_shares": {"Si": 0.0, "O": 0.11, "Hf": 0.01, "Pa": 0.88, "B": 0.0}, "threshold_shift_V": 0.998, "largest_force_left_eV_per_angstrom": 0.067, "dopants": {"B": {"effective_coordination_number": 2.97, "oxygen_bond_angstrom": 1.376, "share_of_its_oxygens_on_Si": 0.33, "share_of_its_oxygens_on_Hf": 0.5}, "Pa": {"effective_coordination_number": 5.69, "oxygen_bond_angstrom": 2.199, "share_of_its_oxygens_on_Si": 0.18, "share_of_its_oxygens_on_Hf": 0.73}}, "Si_O_Si_bridges": 44, "oxygens_on_one_Si": 8, "O_O_bonds": 0}, "structure_from_the_learned_potentials": {"cell_angstrom": [10.5, 10.5, 28.0], "elements": "Si Si Si O O Si O Si O O O O O Si O Si O Si O O O Si O O Si O O O O O Si Si Si O Si Si O Si O O O O Si O Si O O O O O Si Si O O O Si Si O O O Si O O Si O O O O O O O O Hf O O O Hf O O O O O O O O O O O Hf Hf O O O O Hf O Hf Hf Hf Hf Hf O O O O Hf O Hf O Hf Hf O O O O Hf O O Hf O Hf Hf Hf O O Hf Hf O Hf Hf O O O O Hf O O O O O O O O O O Pa O B O O O O B Pa O O", "tags": "100000100111101010100010000011111100110000011010001111111110111101101000122212212212222111111221112121211212122211211122211221112212212111221221111111111111", "positions_angstrom": [[4.942, 3.776, 12.334], [4.351, 6.326, 8.928], [2.448, 8.462, 8.079], [2.838, 4.144, 6.239], [7.627, 9.33, 5.381], [5.653, 1.527, 7.829], [5.244, 0.656, 9.105], [7.677, 0.293, 6.076], [6.146, 0.677, 6.509], [8.267, 3.56, 14.806], [4.23, 7.86, 13.093], [3.922, 6.475, 10.485], [6.4, 7.174, 11.921], [7.079, 5.138, 6.182], [8.464, 9.838, 11.962], [1.261, 4.443, 6.489], [2.133, 4.719, 10.462], [0.442, 7.311, 6.43], [4.8, 9.181, 10.794], [1.574, 8.473, 6.696], [0.241, 3.421, 5.688], [9.214, 2.897, 6.004], [8.243, 5.234, 12.515], [8.537, 1.519, 5.345], [8.112, 7.9, 6.012], [5.745, 7.101, 8.77], [7.882, 7.853, 7.632], [10.353, 6.924, 7.881], [10.486, 3.302, 10.292], [0.08, 0.752, 11.479], [0.071, 7.535, 9.41], [9.444, 10.275, 10.777], [7.122, 5.796, 11.5], [0.012, 6.064, 10.131], [7.291, 6.694, 8.622], [4.309, 4.074, 6.918], [6.19, 9.492, 13.064], [7.732, 9.847, 13.398], [3.362, 9.729, 8.427], [4.557, 2.524, 7.23], [8.149, 4.062, 5.62], [8.451, 0.153, 7.494], [8.473, 1.536, 8.362], [9.72, 8.816, 10.023], [4.11, 10.25, 9.772], [7.405, 5.312, 7.773], [1.527, 8.237, 9.394], [3.285, 7.091, 7.994], [7.002, 2.208, 8.432], [9.685, 7.836, 5.577], [5.384, 8.434, 12.135], [9.084, 4.306, 13.55], [7.826, 6.247, 10.082], [3.731, 4.848, 12.528], [9.827, 3.091, 12.769], [0.255, 2.388, 11.632], [3.049, 1.473, 11.873], [8.838, 0.924, 9.803], [1.804, 2.494, 12.077], [4.376, 4.826, 8.352], [2.864, 5.732, 11.483], [6.066, 4.533, 11.415], [2.963, 0.336, 13.01], [0.718, 4.636, 9.698], [0.984, 4.418, 8.109], [2.986, 0.654, 10.481], [1.825, 6.706, 12.261], [9.368, 2.627, 7.602], [7.753, 0.782, 14.116], [7.318, 6.586, 5.447], [1.026, 5.926, 5.851], [5.529, 4.662, 5.992], [1.327, 9.897, 18.516], [3.924, 6.506, 20.832], [6.412, 1.26, 22.592], [3.924, 10.006, 20.834], [6.852, 2.909, 18.48], [6.454, 6.507, 20.635], [1.207, 6.502, 20.656], [4.894, 2.244, 18.488], [6.411, 4.758, 22.589], [3.612, 1.253, 22.652], [8.477, 10.286, 16.88], [8.851, 8.254, 22.655], [1.166, 4.753, 22.612], [6.412, 8.263, 22.585], [9.181, 3.0, 20.84], [5.384, 5.435, 14.768], [7.171, 9.942, 18.545], [4.693, 1.314, 16.716], [5.495, 8.276, 19.05], [0.11, 4.81, 19.044], [5.27, 4.857, 18.944], [6.453, 10.014, 20.631], [2.463, 6.504, 22.235], [6.771, 2.028, 16.647], [1.097, 6.598, 18.536], [4.165, 7.018, 14.859], [10.299, 1.251, 21.135], [8.68, 1.576, 15.625], [7.704, 10.005, 22.22], [7.775, 6.592, 16.306], [1.208, 10.005, 20.654], [4.394, 2.392, 11.713], [10.345, 6.453, 16.915], [2.463, 3.002, 22.235], [7.736, 1.275, 19.076], [10.296, 4.751, 21.138], [7.69, 4.721, 18.004], [7.704, 6.504, 22.222], [2.463, 10.004, 22.236], [9.181, 10.002, 20.838], [0.007, 8.321, 19.009], [2.333, 2.864, 17.751], [6.456, 3.003, 20.632], [0.557, 2.94, 18.437], [2.338, 6.455, 14.576], [0.18, 1.077, 18.988], [7.704, 3.001, 22.221], [3.611, 8.254, 22.651], [5.042, 4.756, 21.116], [4.111, 8.711, 17.607], [6.585, 6.536, 18.163], [1.208, 2.998, 20.653], [3.927, 3.005, 20.836], [9.031, 4.952, 16.307], [3.786, 4.188, 17.754], [3.181, 1.22, 15.467], [5.042, 8.258, 21.114], [5.044, 1.256, 21.115], [4.676, 3.57, 16.073], [1.167, 8.255, 22.612], [8.85, 4.751, 22.653], [8.435, 8.777, 14.432], [10.297, 8.254, 21.137], [7.944, 8.098, 18.313], [3.157, 0.06, 17.86], [5.063, 6.975, 16.88], [1.168, 1.255, 22.612], [8.854, 1.25, 22.654], [9.68, 3.055, 16.98], [9.181, 6.503, 20.843], [3.61, 4.755, 22.65], [0.697, 9.372, 16.655], [9.924, 5.308, 14.509], [1.85, 10.276, 14.753], [2.511, 8.159, 18.661], [5.197, 4.122, 14.884], [3.52, 8.812, 15.665], [5.675, 10.11, 17.212], [5.416, 3.292, 13.826], [1.118, 8.377, 13.874], [1.722, 7.175, 13.568], [9.237, 8.313, 16.332], [2.591, 5.674, 17.634], [0.023, 0.917, 15.03]]}, "structure_after_r2SCAN": {"cell_angstrom": [10.5, 10.5, 28.0], "elements": "Si Si Si O O Si O Si O O O O O Si O Si O Si O O O Si O O Si O O O O O Si Si Si O Si Si O Si O O O O Si O Si O O O O O Si Si O O O Si Si O O O Si O O Si O O O O O O O O Hf O O O Hf O O O O O O O O O O O Hf Hf O O O O Hf O Hf Hf Hf Hf Hf O O O O Hf O Hf O Hf Hf O O O O Hf O O Hf O Hf Hf Hf O O Hf Hf O Hf Hf O O O O Hf O O O O O O O O O O Pa O B O O O O B Pa O O", "tags": "100000100111101010100010000011111100110000011010001111111110111101101000122212212212222111111221112121211212122211211122211221112212212111221221111111111111", "positions_angstrom": [[5.005, 3.903, 12.303], [4.351, 6.326, 8.928], [2.448, 8.462, 8.079], [2.838, 4.144, 6.239], [7.627, 9.33, 5.381], [5.653, 1.527, 7.829], [5.279, 0.634, 9.092], [7.677, 0.293, 6.076], [6.146, 0.677, 6.509], [8.464, 3.819, 14.788], [4.334, 7.968, 13.119], [3.934, 6.517, 10.484], [6.5, 7.33, 11.917], [7.079, 5.138, 6.182], [8.516, 9.892, 11.947], [1.261, 4.443, 6.489], [2.132, 4.778, 10.495], [0.442, 7.311, 6.43], [4.817, 9.255, 10.819], [1.574, 8.473, 6.696], [0.241, 3.421, 5.688], [9.214, 2.897, 6.004], [8.332, 5.382, 12.491], [8.537, 1.519, 5.345], [8.112, 7.9, 6.012], [5.745, 7.101, 8.77], [7.882, 7.853, 7.632], [10.353, 6.924, 7.881], [10.53, 3.317, 10.271], [0.121, 0.8, 11.46], [0.072, 7.548, 9.404], [9.489, 10.313, 10.756], [7.185, 5.931, 11.498], [0.017, 6.086, 10.137], [7.291, 6.694, 8.622], [4.309, 4.074, 6.918], [6.26, 9.651, 13.083], [7.811, 10.024, 13.383], [3.362, 9.729, 8.427], [4.557, 2.524, 7.23], [8.149, 4.062, 5.62], [8.451, 0.153, 7.494], [8.473, 1.536, 8.362], [9.746, 8.852, 10.01], [4.118, 10.274, 9.755], [7.405, 5.312, 7.773], [1.533, 8.236, 9.395], [3.285, 7.091, 7.994], [7.002, 2.208, 8.432], [9.685, 7.836, 5.577], [5.468, 8.569, 12.154], [9.243, 4.483, 13.475], [7.876, 6.324, 10.07], [3.76, 4.921, 12.538], [9.908, 3.186, 12.749], [0.311, 2.431, 11.614], [3.149, 1.587, 11.794], [8.857, 0.952, 9.801], [1.861, 2.532, 12.07], [4.376, 4.826, 8.352], [2.88, 5.801, 11.497], [6.117, 4.688, 11.408], [3.162, 0.446, 12.934], [0.738, 4.668, 9.692], [0.984, 4.418, 8.109], [3.03, 0.76, 10.415], [1.88, 6.802, 12.298], [9.368, 2.627, 7.602], [7.912, 0.99, 14.038], [7.318, 6.586, 5.447], [1.026, 5.926, 5.851], [5.529, 4.662, 5.992], [1.694, 10.208, 18.44], [4.343, 6.85, 20.73], [6.83, 1.604, 22.489], [4.343, 10.349, 20.731], [7.208, 3.195, 18.368], [6.872, 6.85, 20.532], [1.625, 6.846, 20.553], [5.256, 2.52, 18.468], [6.829, 5.101, 22.486], [4.031, 1.596, 22.549], [8.792, 10.586, 16.769], [9.27, 8.598, 22.552], [1.585, 5.096, 22.509], [6.83, 8.606, 22.482], [9.599, 3.343, 20.737], [5.536, 5.608, 14.704], [7.487, 10.274, 18.405], [4.914, 1.594, 16.681], [5.897, 8.613, 18.942], [0.505, 5.132, 18.935], [5.672, 5.175, 18.838], [6.872, 10.357, 20.528], [2.882, 6.847, 22.132], [7.065, 2.302, 16.574], [1.459, 6.91, 18.413], [4.286, 7.165, 14.884], [10.717, 1.595, 21.032], [8.927, 1.812, 15.486], [8.123, 10.348, 22.117], [8.15, 6.857, 16.224], [1.626, 10.348, 20.551], [4.468, 2.53, 11.645], [10.699, 6.761, 16.783], [2.881, 3.346, 22.132], [8.115, 1.58, 18.965], [10.714, 5.095, 21.035], [8.076, 5.0, 17.908], [8.123, 6.848, 22.119], [2.882, 10.347, 22.133], [9.599, 10.346, 20.735], [0.374, 8.629, 18.902], [2.705, 3.113, 17.696], [6.874, 3.346, 20.529], [0.912, 3.25, 18.323], [2.472, 6.574, 14.6], [0.564, 1.401, 18.893], [8.122, 3.344, 22.118], [4.03, 8.597, 22.548], [5.461, 5.1, 21.013], [4.474, 8.989, 17.523], [6.972, 6.826, 18.034], [1.627, 3.341, 20.55], [4.345, 3.348, 20.733], [9.395, 5.217, 16.2], [4.135, 4.461, 17.747], [3.435, 1.361, 15.397], [5.46, 8.601, 21.011], [5.462, 1.599, 21.012], [4.908, 3.771, 16.051], [1.586, 8.598, 22.509], [9.269, 5.094, 22.55], [8.541, 9.002, 14.444], [10.715, 8.597, 21.034], [8.309, 8.439, 18.145], [3.525, 0.352, 17.834], [5.419, 7.26, 16.797], [1.586, 1.599, 22.509], [9.272, 1.594, 22.551], [10.067, 3.327, 16.843], [9.6, 6.847, 20.74], [4.029, 5.099, 22.547], [1.022, 9.697, 16.594], [10.19, 5.476, 14.34], [2.081, 10.447, 14.673], [2.872, 8.461, 18.582], [5.371, 4.294, 14.824], [3.692, 8.984, 15.652], [5.978, 10.408, 17.07], [5.529, 3.435, 13.782], [1.245, 8.504, 13.935], [1.818, 7.279, 13.606], [9.555, 8.614, 16.24], [2.977, 5.972, 17.53], [0.228, 1.066, 14.881]]}, "run_times": ["melt and quench of 2 cells with the learned potential PET-MAD, 64 runs (156 atoms): 2,902 to 4,770 s each on 4 vCPUs (AMD EPYC).", "r²SCAN relaxation, 127 runs (156 atoms): 248 to 3,036 s each on 16 vCPUs (AMD EPYC, Intel Xeon).", "HSE06 single point, 4 runs (156 atoms): 382 to 562 s each on 16 vCPUs (AMD EPYC)."]}